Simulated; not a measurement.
{"formula": "TiO(SeO4)", "space_group": "C2/c", "property": "relaxed structure and formation energy", "method": {"name": "r²SCAN", "program": "dft", "known_error": "On oxides and halides in our tests, it missed measured formation enthalpies by 0.07 eV per atom and volumes by 1% on average. Its competing phases and elements may have used one too. Put on one zero, their energies agreed within 0.13 meV per atom in nine of ten, but about one magnetic run in fifty ended in another state."}, "notes": ["A learned potential took the relaxation's first steps, and DFT finished it. No distortion of lower symmetry was looked for, except any that an order of spins or orbitals brings, so the crystal may be unstable against one.", "The hull is built from a list of measured and predicted phases of these elements, in the same method. Most of those were relaxed by a learned potential and then loosely by DFT, which in a few left the potential's cell as it was.", "In our tests the cohesive energies of 22 transition metals missed by 0.4 eV per atom on average, and a compound carries its elements' errors in proportion.", "A label such as Ti1 counts that element's sites, in the structure's order.", "In a wide-gap oxide of Ti, V, Nb, Ta, Mo or W, the gap in r²SCAN is typically 0 to 15% below the measured edge of absorption, by our tests."], "structure": {"cell": {"a": 5.321, "b": 14.18, "c": 9.767, "beta": 90.97}, "sites": [["Ti", "4c", 0.25, 0.25, 0], ["Ti", "4e", 0, 0.5926, 0.25], ["Se", "8f", 0.2482, 0.1091, 0.5647], ["O", "8f", 0.0346, 0.1513, 0.9112], ["O", "8f", 0.0477, 0.3041, 0.4055], ["O", "8f", 0.1856, 0.3283, 0.8498], ["O", "8f", 0.2173, 0.4756, 0.3269], ["O", "8f", 0.2361, 0.4303, 0.5938]], "relaxed_in": "r²SCAN", "before_relaxation": {"source": "a guess, made by putting other elements into another crystal's structure, and relaxing or resizing it with learned potentials", "space_group": "C2/c", "cell": {"a": 5.336, "b": 14.187, "c": 9.797, "beta": 91.9}, "sites": [["Ti", "4c", 0.25, 0.25, 0], ["Ti", "4e", 0, 0.592, 0.25], ["Se", "8f", 0.2495, 0.1093, 0.5627], ["O", "8f", 0.0303, 0.1525, 0.9116], ["O", "8f", 0.0443, 0.3049, 0.4063], ["O", "8f", 0.1846, 0.3287, 0.8506], ["O", "8f", 0.2156, 0.4761, 0.3297], ["O", "8f", 0.2397, 0.4289, 0.5961]]}}, "values": {"formation_energy_eV_per_atom": -1.748, "energy_above_hull_meV_per_atom": 19, "cohesive_energy_eV_per_atom": 4.81, "band_gap_eV": 3.12, "gap_is_direct": true, "least_direct_gap_eV": 3.12, "density_g_per_cm3": 3.73, "volume_Å3_per_atom": 13.16, "magnetic_order": "none", "dimensions_of_bonding": 3, "is_polar": false, "nearest_neighbours_Å": {"Se–O": 1.61, "Ti–O": 1.77}, "neighbours": {"Ti1": "6 O (2 at 1.87 and 4 at 2.00 Å) [TiO₆ octahedron]", "Ti2": "6 O (2 at 1.77, 2 at 2.02 and 2 at 2.15 Å, the nearest two 102° apart) [TiO₆ octahedron, uneven bonds, angles 79 to 102°]", "Se": "4 O at 1.61 to 1.66 Å [SeO₄ tetrahedron]", "O1, O2, O4 and O5": "1 Se at 1.61 to 1.66 Å and 1 Ti at 2.00 to 2.15 Å (Se–O–Ti 134 to 149°)", "O3": "2 Ti at 1.77 and 1.87 Å (154° apart)"}, "shortest_distances_of_other_pairs_Å": {"Ti–Ti": 3.55}, "lowest_mixture_of_other_formulas": [{"formula": "Ti(SeO3)2", "space_group": "P2_1/c", "share_of_atoms": 0.643, "formation_energy_eV_per_atom": -1.634, "structure_is_from": "the Materials Project"}, {"formula": "TiO2", "space_group": "I4_1/amd", "share_of_atoms": 0.214, "formation_energy_eV_per_atom": -3.326, "structure_is_from": "the Materials Project"}, {"formula": "O2", "space_group": "C2/m", "share_of_atoms": 0.143, "formation_energy_eV_per_atom": -0.028, "structure_is_from": "the Materials Project"}], "energy_above_that_mixture_meV_per_atom": 19}, "notes_on_the_results": {"notes": ["Through its 6 O, each Ti shares corners with 2 Ti (Ti–O–Ti 154°) and 4 Se. Through its 4 O, Se shares corners with 4 Ti.", "The formation energy is relative to ω-Ti (lower in r²SCAN than its usual form), trigonal Se and O₂ molecules.", "The TiO₂ in the mixture lies 14 meV per atom below its usual form, which is in space group P4_2/mnm (COD 9001681).", "An estimate puts this formula's other structure higher. It rests on a stored DFT result in the DFT code's r²SCAN+rVV10, shifted by a fit to the scale of the DFT code's r²SCAN. Only the shift depends on a structure that a learned potential relaxed. The nearest is in space group Pnma, and is estimated to lie about 30 meV per atom higher.", "The relaxed crystal is itself among the listed phases, one built by analogy with a form of TiSO₅.", "No moments survive from a start with parallel spins.", "The band gap is direct, at a point near k = (0, 0.83, 0). Here k is in the reciprocal axes of the conventional cell."]}, "run_times": {"relaxation_and_ground_state": ["The learned potential PET-MAD, first guess at the structure, which DFT may not use (28 atoms): 19 s on 4 vCPUs (AMD EPYC).", "r²SCAN single point, 2 runs (28 atoms): 9 s (30 k-points, spin-polarised) and 13 s (108 k-points) on 16 vCPUs (AMD EPYC).", "r²SCAN relaxation (28 atoms, 30 k-points, 6 steps): 12 s on 16 vCPUs (AMD EPYC).", "r²SCAN single point with band energies, 2 runs (28 atoms, 30 k-points): 9 s (bands at 20 k-points) and 19 s (bands at 67 k-points) on 16 vCPUs (AMD EPYC).", "r²SCAN single point with band energies (28 atoms, 30 k-points, bands at 9 k-points): 20 s on 4 vCPUs (AMD EPYC).", "Together these used 19 vCPU-minutes."]}}